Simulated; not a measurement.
{"formula": "K2Hg3Sn2S8", "space_group": "Aea2", "property": "an insulator's band gap by Slater's half-occupation idea, a semilocal stand-in for GW", "method": {"name": "the DFT-1/2 method, starting from the crystal as relaxed in r²SCAN+rVV10", "program": "VASP 6.6.1; Quantum ESPRESSO 7.5 for the free atoms' tabulated potentials", "run_in": "PBEsol-1/2", "in_general": "Ferreira, Marques and Teles's method (2008) adds to PBEsol the change in an atom's potential on losing half an electron, cut off to give the widest gap. It is self-consistent, without spin–orbit coupling. Against Tran and Blaha's measured gaps (2017), ours average 0.3 eV too wide for 32 semiconductors (at worst 1.0), and too narrow for five wide-gap oxides (0.5), seven wide-gap halides (1.0), and copper(I) oxide and halides (0.9). Quantum ESPRESSO's atomic code gives that change in the potential, and VASP the levels. Our own scripts trim the change, add it to the PAW data, choose the shells and radii, and find the band edges.", "caveats": ["Its base functional and its rule for d shells were kept here partly because the alternatives overshot measured gaps further, and this crystal may have been among those compared."]}, "structure": {"cell": {"a": 19.596, "b": 9.959, "c": 8.32}, "sites": [["K", "8b", 0.1203, 0.213, 0], ["Hg", "4a", 0, 0, 0.3497], ["Hg", "8b", 0.2448, 0.4648, 0.1837], ["Sn", "8b", 0.1315, 0.2188, 0.5017], ["S", "8b", 0.0275, 0.2308, 0.3432], ["S", "8b", 0.124, 0.0163, 0.6608], ["S", "8b", 0.1331, 0.4212, 0.6614], ["S", "8b", 0.2308, 0.2158, 0.343]], "relaxed_in": "r²SCAN+rVV10", "starting_structure": "a measured one from the Crystallography Open Database"}, "values": {"band_gap_in_PBEsol-1/2_in_eV": 2.27, "excess_of_the_least_direct_gap_over_the_band_gap_in_PBEsol-1/2_in_eV": 0.56}, "notes_on_the_results": {"notes": ["Band gap in PBEsol-1/2, by VASP, on the structure that r²SCAN+rVV10 gave: 2.27 eV, indirect, from the zone-boundary point k = (0, 1, 0) to Γ. The least direct gap is 2.83 eV, at Γ. Here k is in the reciprocal axes of the conventional cell.", "In plain PBEsol, the valence top's projection on the atoms' orbitals is 72% S p and 18% Hg d. Hg 5d held at least a quarter of the top at a later stage, once another shell had been corrected. Half an electron was taken from each of S 3p and Hg 5d.", "The radii were scanned on a coarser k-mesh, where plain PBEsol gives a gap of 1.19 eV. Each shell was scanned with the other kept shells corrected. With S 3p's potential cut off at 1.62, 1.90 and 2.22 Å, the gap is 2.13, 2.27 and 2.13 eV, against 1.31 without it, so 1.90 Å was taken. With Hg 5d's potential cut off at 0.81, 0.95 and 1.11 Å, the gap is 2.23, 2.27 and 2.23 eV, against 2.03 without it, so 0.95 Å was taken.", "With the correction, the projection is 73% S p and 20% Hg d at the valence top, and 32% S p, 20% S s, 19% Hg s and 16% Sn s at the conduction bottom.", "Band gap in r²SCAN+rVV10 itself, by our DFT code in the ground state: 1.55 eV, indirect, from the zone-boundary point k = (0, 1, 0) to Γ."]}, "run_times": {"this_calculation": ["VASP, PBEsol-1/2 ground state and band-edge search, with the coarser runs that choose the correction (30 atoms, 16 k-points): 73 min on 16 vCPUs (Intel Xeon)."]}}